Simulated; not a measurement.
{"formula": "PbTiO3", "space_group": "P2_1/m", "property": "phonon spectrum", "method": {"name": "harmonic phonons by finite displacements in r²SCAN+rVV10", "program": "Our DFT code for the forces and phonopy 4.13 for the interpolation, with our own scripts for the force constants and sums", "known_error": "In our tests of r²SCAN, 11 of 136 crystals with a measured structure had an imaginary mode, and in 7 crystals whose lowest mode was at 20i to 73i cm⁻¹, VASP's lay within 9 cm⁻¹ of it."}, "notes": ["The force constants are from frozen waves at 8 distinct wavevectors, on a superlattice that is at least 7 Å across.", "The LO–TO splitting is from Born charges and ε∞ found by perturbation theory in our DFT code with r²SCAN.", "The optical frequencies at Γ are without the shift of the longitudinal modes.", "The zone's boundary is listed only where a wave doubles the cell.", "The dispersion's lines are in the reciprocal axes of the conventional cell, and run from Γ up to the wave that doubles the primitive cell. A point with * is interpolated, which is least sure for the lowest branches, and can make a real mode imaginary. At ζ = 0 the longitudinal modes have their shift for that direction. On a superlattice under 10 Å across, a low mode with * can be off by half or more, as one was in our test of HfVGe.", "A negative frequency is an imaginary one.", "Wavevectors q are in the reciprocal axes of the conventional cell.", "The vibrations are calculated without spin–orbit coupling, which can shift them with such heavy atoms.", "The remaining notes are on the crystal's structure and ground state.", "The gap in r²SCAN+rVV10 is typically 20 to 30% too narrow, by our tests."], "caution": "Some of these results are doubtful; see the notes after them.", "values": {"has_imaginary_modes": true, "most_imaginary_frequency_cm-1": -80, "most_imaginary_at": "Γ", "highest_frequency_cm-1": 796, "optical_frequencies_at_gamma_cm-1": [-80, 46, 67, 99, 104, 116, 154, 210, 220, 244, 253, 284, 303, 306, 314, 337, 358, 379, 428, 432, 455, 482, 493, 539, 571, 699, 726], "highest_longitudinal_frequency_at_gamma_cm-1": 780, "frequencies_at_zone_boundary_cm-1": {"q = (0, 0, 1/2)": [-68, 16, 32, 41, 47, 51, 103, 112, 127, 154, 220, 235, 241, 255, 283, 305, 308, 309, 336, 358, 373, 431, 446, 486, 493, 517, 543, 569, 702, 777], "q = (1/2, 0, 0)": [-49, 39, 67, 76, 98, 99, 113, 165, 177, 187, 215, 232, 237, 285, 308, 312, 337, 353, 388, 401, 425, 434, 464, 524, 529, 559, 559, 612, 767, 791], "q = (1/2, 0, 1/2)": [-33, 40, 68, 84, 87, 87, 119, 161, 177, 195, 214, 231, 236, 284, 303, 310, 334, 346, 386, 402, 421, 435, 494, 507, 541, 554, 562, 600, 767, 791], "q = (0, 1/2, 0)": [42, 42, 55, 55, 71, 71, 143, 143, 193, 193, 242, 242, 261, 261, 280, 280, 327, 327, 339, 339, 389, 389, 427, 427, 520, 520, 623, 623, 759, 759], "q = (0, 1/2, 1/2)": [44, 44, 52, 52, 77, 77, 143, 143, 200, 200, 232, 232, 244, 244, 281, 281, 320, 320, 337, 337, 388, 388, 444, 444, 520, 520, 633, 633, 731, 731], "q = (1/2, 1/2, 0)": [50, 50, 74, 74, 101, 101, 208, 208, 212, 212, 247, 247, 265, 265, 284, 284, 323, 323, 371, 371, 441, 441, 487, 487, 554, 554, 570, 570, 781, 781], "q = (1/2, 1/2, 1/2)": [54, 54, 78, 78, 94, 94, 198, 198, 214, 214, 255, 255, 262, 262, 276, 276, 325, 325, 374, 374, 451, 451, 483, 483, 555, 555, 566, 566, 781, 781]}, "dispersion_cm-1": {"(ζ, 0, 0)": {"ζ = 0": [-80, 0, 0, 0, 46, 67, 104, 114, 116, 154, 213, 220, 244, 284, 303, 306, 314, 337, 358, 378, 428, 432, 443, 455, 482, 493, 571, 699, 726, 752], "ζ = 1/4*": [-65, 38, 48, 67, 74, 82, 98, 137, 184, 208, 228, 251, 257, 283, 299, 321, 324, 324, 352, 356, 411, 444, 457, 469, 506, 558, 591, 622, 732, 793], "ζ = 1/2": [-49, 39, 67, 76, 98, 99, 113, 165, 177, 187, 215, 232, 237, 285, 308, 312, 337, 353, 388, 401, 425, 434, 464, 524, 529, 559, 559, 612, 767, 791]}, "(0, ζ, 0)": {"ζ = 0": [0, 0, 0, 46, 67, 99, 104, 114, 154, 208, 210, 220, 244, 253, 284, 303, 308, 314, 337, 358, 379, 428, 432, 455, 493, 539, 571, 699, 726, 772], "ζ = 1/4*": [25, 34, 45, 59, 67, 83, 117, 152, 168, 191, 201, 247, 257, 262, 282, 291, 306, 332, 337, 351, 367, 426, 429, 444, 502, 533, 577, 676, 740, 770], "ζ = 1/2": [42, 42, 55, 55, 71, 71, 143, 143, 193, 193, 242, 242, 261, 261, 280, 280, 327, 327, 339, 339, 389, 389, 427, 427, 520, 520, 623, 623, 759, 759]}, "(0, 0, ζ)": {"ζ = 0": [-80, 0, 0, 0, 46, 67, 100, 104, 116, 154, 220, 241, 244, 257, 284, 303, 306, 314, 337, 358, 392, 428, 432, 482, 493, 518, 543, 571, 699, 780], "ζ = 1/4*": [-74, 11, 20, 29, 49, 58, 99, 109, 122, 154, 220, 239, 243, 255, 283, 304, 307, 311, 336, 358, 382, 431, 438, 484, 492, 518, 543, 570, 700, 778], "ζ = 1/2": [-68, 16, 32, 41, 47, 51, 103, 112, 127, 154, 220, 235, 241, 255, 283, 305, 308, 309, 336, 358, 373, 431, 446, 486, 493, 517, 543, 569, 702, 777]}}, "density_of_states": {"bin_width_cm-1": 40, "percent_of_modes": [2, 13, 5, 2, 6, 9, 8, 9, 9, 4, 6, 5, 2, 5, 5, 2, 1, 1, 3, 3], "percent_imaginary": 0.8}, "mean_frequency_cm-1": null, "zero_point_energy_meV_per_atom": null, "vibrational_entropy_J_per_K_mol_atoms": null, "isochoric_heat_capacity_J_per_K_mol_atoms": null}, "measured": ["Measured on PbTiO3 (tetragonal perovskite, P4mm): highest zone-centre phonon 626.8 cm⁻¹ (ceramic, 300 K, unpolarised Raman).", "Measured on PbTiO3 (tetragonal, P4mm): highest zone-centre phonon 794 cm⁻¹ (single crystal, A1(LO3) mode, Raman)."], "structure": {"cell": {"a": 3.758, "b": 5.874, "c": 6.321, "beta": 95.09}, "sites": [["Pb", "2e", 0.0807, 0.25, 0.356], ["Ti", "2e", 0.5022, 0.25, 0.9393], ["O", "2e", 0.0045, 0.25, 0.999], ["O", "4f", 0.469, 0.5114, 0.7778]], "relaxed_in": "r²SCAN+rVV10", "starting_structure": "a calculated one from the Alexandria database"}, "ground_state": {"method": "r²SCAN+rVV10", "program": "our DFT code", "energy_above_hull_meV_per_atom": 96, "magnetic_order": "none"}, "notes_on_the_results": {"notes": ["There are imaginary modes at 4 of the 8 wavevectors that were calculated. The lowest calculated mode is 80i cm⁻¹ at Γ. It has 87% of its kinetic energy on O. O moves furthest. So the crystal would distort at 0 K, unless zero-point motion prevents it. Heat can make such a structure stable, which harmonic phonons can't show.", "The sums over the modes don't count as values, since they need every mode to be real. With every imaginary mode, which is 0.8% of all, taken as a real one of the same size, the sums over the zone give a mean frequency of 319 cm⁻¹, a zero-point energy of 59.3 meV per atom, and at 298 K an entropy of 24.1 and a heat capacity of 19.9 J/(K·mol of atoms).", "The remaining notes are on the crystal's structure and ground state.", "The crystal lies 96 meV per atom above another structure of this formula, a measured one (COD 2107521) in space group P4mm."]}, "run_times": {"this_property": ["Our DFT code, r²SCAN+rVV10 single point, 19 runs (10 atoms, 128 k-points): 7 to 11 s each on 4 vCPUs (AMD EPYC), summing to 3.2 min.", "Our DFT code, r²SCAN+rVV10 single point, 59 runs (20 atoms): from 6 s to 29 s (both of those: 64 k-points) on 16 vCPUs, summing to 11 min.", "Our DFT code, r²SCAN DFPT permittivity and Born charges with their ground state (10 atoms, 60 k-points, further k-points of its own for the field's response): 5 s on 16 vCPUs (AMD EPYC).", "phonopy, phonon spectrum and thermal properties from given force constants (10 atoms): 3 s on 4 vCPUs (AMD EPYC).", "phonopy, phonon density of states from given force constants (10 atoms): 2 s on 4 vCPUs (AMD EPYC).", "phonopy, phonon dispersion from given force constants (10 atoms): 2 s on 4 vCPUs (AMD EPYC).", "Together these used 3.1 vCPU-hours."]}}